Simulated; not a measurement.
{"formula": "Ba2Pd5Sn3", "space_group": "Ibam", "property": "Mössbauer parameters", "of": {"nucleus": "119Sn"}, "method": {"name": "r²SCAN", "program": "dft", "known_error": "In our tests its isomer shifts missed 27 measured ones by 0.12 mm/s on average, and its splittings were typically a quarter off, and too large for tin(II)."}, "notes": ["The parameters are for atoms at rest. Velocities are for the γ ray of 23.87 keV. The splitting has the sign of eQVzz, for the excited level's tabulated quadrupole moment Q of −132 mb (Stone, IAEA, INDC(NDS)-0833, 2021). A site's number counts its element's sites in the structure's order.", "The isomer shift is against CaSnO₃ or SnO₂, from the density at the nucleus by a straight line that is fitted to the measured shifts of 27 sites. How well it ranks similar crystals hasn't been tested.", "Spin–orbit coupling is left out, which can move the gradients at and beside Sn. In our tests it moved some heavy elements' by next to nothing, and Bi's in Bi₂Se₃ by over half.", "Where the asymmetry is near 1, the signs and Vzz's axis say little."], "values": {"sites": {"Sn1": {"isomer_shift_mm_per_s": 1.96, "quadrupole_splitting_mm_per_s": -1.11, "Vzz_1e21_V_per_m2": 13.3, "asymmetry": 0.25, "Vzz_axis": "along c"}, "Sn2": {"isomer_shift_mm_per_s": 1.88, "quadrupole_splitting_mm_per_s": 0.53, "Vzz_1e21_V_per_m2": -5.66, "asymmetry": 0.91, "Vzz_axis": "towards a neighbouring Pd"}}, "mean_isomer_shift_mm_per_s": 1.9}, "structure": {"cell": {"a": 11.134, "b": 12.862, "c": 6.568}, "sites": [["Ba", "8j", 0.2345, 0.1305, 0], ["Pd", "4a", 0, 0, 0.25], ["Pd", "8g", 0, 0.2815, 0.25], ["Pd", "8j", 0.1615, 0.3945, 0], ["Sn", "4b", 0.5, 0, 0.25], ["Sn", "8j", 0.0978, 0.8603, 0]], "relaxed_in": "r²SCAN", "starting_structure": "a calculated one from the Alexandria database"}, "ground_state": {"method": "r²SCAN", "program": "dft", "energy_above_hull_meV_per_atom": 39, "magnetic_order": "none"}, "notes_on_the_results": {"notes": ["By Löwdin's projections, Sn1's valence shell holds 1.43 s and 2.64 p electrons, of which the p orbital along the axis of Vzz holds 0.76 electrons, and the two across it 0.94 each on average; Sn2's valence shell holds 1.37 s and 2.74 p electrons, of which the p orbital along the axis of Vzz holds 0.97 electrons, and the two across it 0.88 each on average. These counts move charge from anions to cations, so they compare only between sites with like neighbours, and to about 0.03 electron. In our tests an imbalance of under 0.2 electron followed the gradient poorly. In a few test crystals an s electron was worth about +3.6 mm/s of shift, and a p electron −0.4."]}, "run_times": {"this_property": ["r²SCAN single point with electric field gradients, 2 runs (20 atoms): 34 s (256 k-points) and 42 s (500 k-points) on 16 vCPUs (Intel Xeon).", "r²SCAN single point (20 atoms, 256 k-points): 54 s on 16 vCPUs (Intel Xeon).", "Together these used 35 vCPU-minutes."]}}